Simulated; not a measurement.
{"fragment": "CHCCHCHCHC", "formula": "C6H4", "face": "NiSi(010)", "about": "Part of a network of reactions for the thermal atomic layer deposition of NiSi on itself. The slab was cut from the crystal at rev-vdW-DF2's lattice (a = 5.156, b = 3.364, c = 5.600 Å), and is 6.7 Å thick, with its lowest 40% of atoms held and Ni and Si outermost. In rev-vdW-DF2 its surface energy is 16% above that of the lowest face that was tried, (111), at chemical potentials midway between those of the film's equilibria with its two neighbouring solids. In rev-vdW-DF2's tests of this slab with Cl, CO and an adatom, a finer k-mesh than the energies' moved an energy of adsorption by up to 0.01 eV (0.9%), a wider cell (where the site was the same) by 0.05 eV (3.9%), and more held layers by 0.03 eV (2.3%), where the percentages are of those energies' mean size. Large adsorbates in the wide cell also shift the top atoms sideways, by up to 0.5 Å, which those tests don't cover. ", "method": "Plane-wave PAW DFT. rev-vdW-DF2 made the structures and vibrations, from starts that learned potentials proposed, and r²SCAN+rVV10, optB88-vdW and RPBE are single points on those structures. optB88-vdW is close kin to rev-vdW-DF2, so their agreement shows little, and RPBE has no dispersion, so it binds large fragments too weakly. A star marks what is adsorbed. Each fragment is alone in its cell on a clean face, where a film that grows is crowded and rough. Energies are electronic, with no zero-point energy unless they say so. The slab is Ni40Si40, with its lowest 32 atoms held, in a cell of 1.16 nm² by 25 Å, with a dipole correction. Its k-mesh is 2×2 shifted for structures and 3×3 shifted for energies, which are extrapolated from a Gaussian smearing of 0.2 eV. Each energy had a search for lower electronic states. rev-vdW-DF2's also tested for a magnet, and the other methods have spin only where it found one. Free molecules and solids were relaxed in rev-vdW-DF2 too, in cells and meshes of their own, and each method has one cutoff for them and the slab. Atoms count as bonded within 1.22 times the sum of their covalent radii plus 0.1 Å, and hollows of different stacking aren't told apart. Wavenumbers are with the slab held still, so by the reduced mass the stretch of a bond to one of its atoms is too low, by up to about half where that atom is much the lighter.", "search": "The learned potential PET-MAD relaxed 112 starts, which were made by docking it at random sites. It then tried 96 changes to the lowest. Another learned potential relaxed 144 more starts. DFT relaxed 4 of the proposed structures.", "known_errors": ["Against 9 binding energies of H, O and small molecules on Ru, Rh and Ir, derived from measurements, the mean absolute error was 0.33 eV (29% of the mean size) in rev-vdW-DF2, 0.49 (43%) in r²SCAN+rVV10, 0.33 (29%) in optB88-vdW and 0.29 (25%) in RPBE. In rev-vdW-DF2, all of them were too strong. RPBE's error is mostly that of NH₃ and two alkanes, which it binds too weakly or not at all. In rev-vdW-DF2, 7 differences between them of over 0.2 eV (0.61 on average) were 25% off, and 100% had the right sign. So rev-vdW-DF2 missed our pass mark (0.2 eV and 25%, with differences under 50% off and 85% right in sign). Trends between faces are barely tested. No measured case had a halogen, a precursor or a large ligand, or was on Mo or a compound.", "A random 75 early fragments were searched again, about three times as hard and from another seed. In rev-vdW-DF2 that found a state over 0.1 eV lower (3% of a mean formation energy) in 6 of them, by at most 0.8 eV. The larger ones among them had had about 50 to 65 starts on PET-MAD, where later ones have 112."], "first_starts_that_became_something_else_on_PET-MAD": {"cyclo[C(CH)CCHCHCH]*": 5, "cyclo[CCH(CHCCH)CH]*": 2, "CHCCHCHCCH*": 2, "cyclo[CCHCH(CHC)CH]*": 1, "others": 1}, "formation_energy_eV": {"reaction": "6 CH4(g) → CHCCHCHCHC* + 10 H2(g)", "rev-vdW-DF2": 6.01, "r²SCAN+rVV10": 6.64, "optB88-vdW": 6.01, "RPBE": 7.99, "range": "1.98 eV, 30% of their mean size (0.63 eV without RPBE)", "signs": "agree"}, "in_rev-vdW-DF2": {"bonded": "C to 2 Si; C to 1 Ni (×3); C to 1 Ni and 1 Si (×2)", "bonds_to_the_slab_Å": {"C1–Si(s)": [1.84, 1.86], "C2–Ni(s)": [2.04], "C4–Ni(s)": [2.24], "C6–Ni(s)": [2.13], "C8–Si(s)": [1.88], "C8–Ni(s)": [2.15], "C9–Si(s)": [1.94], "C9–Ni(s)": [2.08]}, "own_bonds_Å": {"C1–C2": 1.43, "C2–C4": 1.43, "C4–C6": 1.44, "C6–C8": 1.43, "C8–C9": 1.46}, "bader_charge_e": -3.11, "bader_charges_e": {"C1": -1.51, "C2": -0.09, "C4": -0.08, "C6": -0.09, "C8": -0.74, "C9": -0.79}, "work_function_eV": {"clean": 5.01, "with_it": 4.38}, "d_band_centre_of_the_bonded_atoms_when_clean_eV": -1.77, "largest_move_of_a_slab_atom_Å": 1.09, "wavenumbers_cm-1": "193 231 286 298 330 376 440 456 481 531 594 665 701 777 823 846 903 940 1038 1081 1147 1208 1237 1343 1404 1413 2993 3012 3031 3072", "poses_and_their_eV_above_it_on_the_structures_mesh": [["C to 2 Si; C to 1 Ni (×3); C to 1 Ni and 1 Si (×2)", 0.0], ["C to 1 Ni and 2 Si; C to 1 Si (×2)", 0.45], ["C to 1 Ni and 2 Si; C to 1 Ni; C to 1 Si (×2)", 0.55]], "structure_Å": "C1 0.00 0.00 0.86; C2 1.05 0.25 1.79; H3 1.12 1.23 2.28; C4 1.99 -0.75 2.18; H5 2.77 -0.43 2.87; C6 1.90 -2.17 1.97; H7 2.54 -2.79 2.63; C8 0.90 -2.80 1.18; C9 0.42 -4.19 1.19; H10 0.47 -4.75 2.13; Si(s) -0.34 -1.72 0.28; Si(s) -1.29 1.06 0.04; Ni(s) 2.24 0.14 0.14; Ni(s) 2.69 -2.51 0.03; Si(s) -1.17 -4.29 0.09; Ni(s) 1.93 -5.00 0.00"}, "notes_on_the_results": {"doubts": ["It moves an atom of the slab by 1.09 Å, so it doesn't simply lie on the face as that was cut."]}, "run_times": ["a search for a fragment's poses with the learned potential PET-MAD (90 atoms): 1,490 s on 16 vCPUs (Intel Xeon).", "relaxations with a learned potential, and not DFT (90 atoms): 30 s on one shared H100.", "rev-vdW-DF2 relaxation of a slab, 5 runs (80 to 90 atoms): 40 to 295 s each on 16 vCPUs (AMD EPYC, Intel Xeon).", "rev-vdW-DF2 single point on a slab, with a search for lower electronic states, 3 runs (80 to 90 atoms): 38 to 545 s each on 16 vCPUs (AMD EPYC, Intel Xeon).", "r²SCAN+rVV10 single point on a slab, with a search for lower electronic states, 2 runs (80 to 90 atoms): 173 to 477 s each on 16 vCPUs (AMD EPYC, Intel Xeon).", "optB88-vdW single point on a slab, with a search for lower electronic states, 2 runs (80 to 90 atoms): 35 to 52 s each on 16 vCPUs (AMD EPYC).", "RPBE single point on a slab, with a search for lower electronic states, 2 runs (80 to 90 atoms): 28 to 45 s each on 16 vCPUs (AMD EPYC).", "rev-vdW-DF2 force constants of an adsorbate by finite differences in the DFT code, 2 runs (90 atoms): 464 to 859 s each on 16 vCPUs (AMD EPYC, Intel Xeon)."]}